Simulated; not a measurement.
{"formula": "La2BiInO7", "space_group": "Imma", "property": "relaxed structure and formation energy", "method": {"name": "r²SCAN", "program": "dft", "known_error": "On oxides and halides in our tests, it missed measured formation enthalpies by 0.07 eV per atom and volumes by 1% on average. Its competing phases and elements may have used any of our builds. Put on one zero, their energies agreed within 0.13 meV per atom in nine of ten, but about one magnetic run in fifty ended in another state."}, "notes": ["A learned potential took the relaxation's first steps, and DFT finished it. No distortion of lower symmetry was looked for, except any that an order of spins or orbitals brings, so the crystal may be unstable against one.", "The values with spin–orbit coupling rest on a further run, with no atom moved. All the others leave it out. In our tests on four compounds of Pb, formation energies lay 0.12 eV per atom below measured enthalpies on average without the coupling, and 0.03 below with it.", "The hull is built from a list of measured and predicted phases of these elements, in the same method. Most of those were relaxed by a learned potential and then loosely by DFT, which in a few left the potential's cell as it was.", "Without spin–orbit coupling, which lowers free atoms of Tl, Pb, Bi and Po, the cohesive energy is too high.", "A label such as La1 counts that element's sites, in the structure's order.", "Our list of phases has no other structure of this formula, so none was compared.", "The gap of an oxide of Zn, Cd, In or tetravalent Sn in r²SCAN is often half the real one."], "structure": {"cell": {"a": 7.649, "b": 7.818, "c": 10.889}, "sites": [["La", "4a", 0, 0, 0], ["La", "4c", 0.25, 0.25, 0.25], ["Bi", "4b", 0, 0, 0.5], ["In", "4d", 0.25, 0.25, 0.75], ["O", "4e", 0, 0.25, 0.1264], ["O", "4e", 0, 0.25, 0.4209], ["O", "4e", 0, 0.25, 0.8427], ["O", "16j", 0.2043, 0.033, 0.6255]], "relaxed_in": "r²SCAN", "before_relaxation": {"source": "a guess, made by putting other elements into another crystal's structure, and relaxing or resizing it with learned potentials", "space_group": "Imma", "cell": {"a": 7.628, "b": 7.805, "c": 10.881}, "sites": [["La", "4a", 0, 0, 0], ["La", "4c", 0.25, 0.25, 0.25], ["Bi", "4b", 0, 0, 0.5], ["In", "4d", 0.25, 0.25, 0.75], ["O", "4e", 0, 0.25, 0.1266], ["O", "4e", 0, 0.25, 0.4217], ["O", "4e", 0, 0.25, 0.842], ["O", "16j", 0.2042, 0.033, 0.6253]]}}, "values": {"formation_energy_eV_per_atom": -2.502, "energy_above_hull_meV_per_atom": 0, "cohesive_energy_eV_per_atom": 5.45, "band_gap_eV": 1.37, "gap_is_direct": true, "least_direct_gap_eV": 1.37, "density_g_per_cm3": 7.28, "volume_Å3_per_atom": 14.8, "magnetic_order": "none", "formation_energy_with_spin_orbit_eV_per_atom": -2.46, "band_gap_with_spin_orbit_eV": 1.39, "least_direct_gap_with_spin_orbit_eV": 1.39, "dimensions_of_bonding": 3, "is_polar": false, "nearest_neighbours_Å": {"Bi–O": 2.09, "In–O": 2.16, "La–O": 2.34}, "neighbours": {"La1 and La2": "8 O at 2.34 to 2.67 Å", "Bi": "6 O (4 at 2.09 and 2 at 2.14 Å) [BiO₆ octahedron, angles 81 to 99°]", "In": "6 O (2 at 2.16 and 4 at 2.20 Å) [InO₆ octahedron, angles 79 to 101°]", "O1": "4 La (2 at 2.34 and 2 at 2.39 Å)", "O2": "2 Bi at 2.14 Å (132° apart) and 2 La at 2.67 Å", "O3": "2 In at 2.16 Å (124° apart) and 2 La at 2.60 Å", "O4": "1 Bi at 2.09 Å, 1 In at 2.20 Å (Bi–O–In 128°) and 2 La at 2.62 and 2.66 Å"}, "shortest_distances_of_other_pairs_Å": {"La–La": 3.82, "La–Bi": 3.82, "In–In": 3.82, "La–In": 3.86, "Bi–In": 3.86, "Bi–Bi": 3.91}, "lowest_mixture_of_other_formulas": [{"formula": "La3BiO7", "space_group": "Cmcm", "share_of_atoms": 0.5, "formation_energy_eV_per_atom": -2.929, "structure_is_from": "Alexandria"}, {"formula": "LaBiO4", "space_group": "P2_1/c", "share_of_atoms": 0.273, "formation_energy_eV_per_atom": -2.173, "structure_is_from": "our own calculations"}, {"formula": "In2O3", "space_group": "Ia-3", "share_of_atoms": 0.227, "formation_energy_eV_per_atom": -1.851, "structure_is_from": "the Materials Project"}], "energy_above_that_mixture_meV_per_atom": -24}, "notes_on_the_results": {"notes": ["Through its 8 O, La1 shares edges with 6 La, 2 Bi and 4 In. Through its 8 O, La2 shares edges with 6 La, 4 Bi and 2 In. Through its 6 O, Bi shares edges with 6 La, and corners with 2 Bi (Bi–O–Bi 132°) and 4 In. Through its 6 O, In shares edges with 6 La, and corners with 4 Bi and 2 In (In–O–In 124°).", "The formation energy is relative to double hcp La, rhombohedral Bi, tetragonal In and O₂ molecules.", "The relaxed crystal is itself among the listed phases, one built by analogy with a form of Gd₂InSbO₇.", "No moments survive from a start with parallel spins.", "The band gap is direct, at Γ."]}, "run_times": {"relaxation_and_ground_state": ["The learned potential PET-MAD, first guess at the structure, which DFT may not use (22 atoms): 14 s on 4 vCPUs (AMD EPYC).", "r²SCAN single point, 3 runs (22 atoms): from 11 s (3×3×3 k-mesh) to 23 s (5×5×5 k-mesh) on 4 vCPUs (AMD EPYC), summing to 50 s.", "r²SCAN relaxation (22 atoms, 3×3×3 k-mesh, 5 steps): 16 s on 4 vCPUs (AMD EPYC).", "r²SCAN single point with band energies (22 atoms, 3×3×3 k-mesh, bands at 54 k-points): 11 s on 16 vCPUs (AMD EPYC).", "r²SCAN single point with band energies (22 atoms, 3×3×3 k-mesh, bands at 4 k-points): 15 s on 4 vCPUs (AMD EPYC).", "r²SCAN+SOC single point with band energies (22 atoms, 3×3×3 k-mesh, bands at 10 k-points): 18 s on 16 vCPUs (AMD EPYC).", "Together these used 14 vCPU-minutes."]}}